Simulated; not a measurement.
{"formula": "RbCuZrSe3", "space_group": "Cmcm", "property": "the gap's shift by zero-point motion and by warming, and its slope", "method": {"name": "the gap with temperature, starting from the crystal as relaxed in r²SCAN+rVV10", "program": "VASP 6.6.1; our DFT code; the learned potential PET-OMAD; the learned potential PET-MAD", "settings": {"functional": "r2SCAN"}, "run_in": "r²SCAN", "in_general": "Second-order perturbation theory (Allen, Heine and Cardona, non-adiabatic) shifts the ground state's band edges by PBEsol's or r²SCAN's harmonic phonons, corrected for long polar waves. Thermal expansion comes from a learned potential, which relaxes the crystal itself, and its effect from the ground state's method. Anharmonicity, spin–orbit coupling and excitons are omitted. PBE's zero-point shifts mostly lie within 25% of measured ones (Miglio and others, 2020), and slopes are usually too gentle. A run that names no functional takes r²SCAN where the tool allows that for the crystal, and otherwise PBEsol. In our tests on 15 crystals, r²SCAN's zero-point shifts were 40% over measured ones at the median. PBEsol's shifts are ABINIT's or Quantum ESPRESSO 7.5's, with our own pseudopotentials. r²SCAN's are VASP's, from displaced supercells. Our scripts join the sums and work out α, the expansion, supercells' force constants and, outside ABINIT, the longest waves.", "caveats": ["Its expansion is a learned potential's. Such potentials' expansions are typically 10 to 20% off measurement, and they often err on which axis expands more."]}, "values": {"zero-point_shift_of_the_gap_with_r²SCAN's_phonons_in_meV": null, "shift_of_the_gap_at_300_K_from_the_static_crystal's_with_r²SCAN's_phonons_in_meV": null, "change_of_the_gap_with_temperature_near_300_K_with_r²SCAN's_phonons_in_meV/K": null, "change_of_the_gap_with_temperature_near_300_K_at_a_fixed_lattice_with_r²SCAN's_phonons_in_meV/K": -0.259, "zero-point_shift_of_the_gap_at_a_fixed_lattice_with_r²SCAN's_phonons_in_meV": -99, "shift_of_the_gap_at_300_K_at_a_fixed_lattice_with_r²SCAN's_phonons_in_meV": -146, "band_gap_at_300_K_with_r²SCAN's_phonons_in_eV": null, "Fröhlich_coupling_α_of_the_more_strongly_coupled_carrier_with_r²SCAN's_phonons": 2.3}, "structure": {"cell": {"a": 3.891, "b": 15.067, "c": 10.187}, "sites": [["Rb", "4c", 0, 0.2543, 0.25], ["Cu", "4c", 0, 0.5346, 0.25], ["Zr", "4a", 0, 0, 0], ["Se", "4c", 0, 0.9374, 0.25], ["Se", "8f", 0, 0.3791, 0.5518]], "relaxed_in": "r²SCAN+rVV10", "starting_structure": "a calculated one from the Alexandria database"}, "notes_on_the_results": {"notes": ["The gap with temperature, by the non-adiabatic theory of Allen, Heine and Cardona in VASP, with r²SCAN's electrons and harmonic phonons in the ground state's own cell. Between the ground state's band edges this calculation has a gap of 0.50 eV.", "At a fixed lattice, zero-point motion moves the valence edge (at Γ) by +40 meV and the conduction edge (at Γ) by −58, and so the gap by −99. At 300 K these are +44, −102 and −146 meV.", "For comparison, the long-range field of polar phonons alone would bind a hole by 39 meV (α = 1.9, with ⟨√m⟩² = 0.55 electron masses), and an electron by 49 meV (α = 2.3, with ⟨√m⟩² = 0.88 electron masses). That is Fröhlich's αħω, with ε∞ = 8.7, ε₀ = 47.4 and a mean polar phonon of 22 meV. The Born charges and ε∞ are by perturbation theory in our DFT code, with r²SCAN.", "The phonons' mean energy is 16 meV. The atoms' root mean square displacements along one axis at 0 and 300 K are, in pm: Cu 5.2 and 12.3; Se 4.2 and 9.7; Rb 5.3 and 13.7; Zr 4.2 and 10.4.", "The thermal expansion is by the quasi-harmonic approximation to first order, in the learned potential PET-OMAD, on a structure that the potential relaxed and DFT didn't. Put on the ground state's own cell, it changes the volume by +0.54% at 0 K and +2.27% at 300 K, by which temperature it has changed a by +0.59%, b by +0.98% and c by +0.68%. In r²SCAN+rVV10 that moves the gap by +9 and +21 meV, with a slope of +0.056 meV/K near 300 K. Such potentials' expansions are typically 10 to 20% off measurement, and they often err on which axis expands more. A check by a second learned potential gave no usable result.", "At a fixed lattice, the gap changes by −0.259 meV/K near 300 K. With the expansion's +9 and +21 meV, its shifts at 0 and 300 K would be −90 and −125 meV, with a slope of −0.204 meV/K, but those totals count as no value.", "The phonons were calculated in one supercell, of 72 atoms and with one wave vector for its electrons, and interpolated to a mesh of 18×18×8, with a correction for longer polar waves. Halving that mesh moves the shifts at 0 and 300 K by 26 and 15 meV, and the slope by 0.05 meV/K. Another valley lies close to the conduction edge, and may shift differently. The sum's broadening, of 20 meV, makes the polar phonons' part of the slope a tenth or two too steep."]}, "run_times": {"this_calculation": ["Our DFT code, r²SCAN single point (12 atoms, 144 k-points): 31 s on 4 vCPUs (Intel Xeon).", "Our DFT code, r²SCAN DFPT permittivity and Born charges with their ground state (12 atoms, 144 k-points, further k-points of its own for the field's response): 97 s on 16 vCPUs (AMD EPYC).", "The learned potential PET-OMAD, relaxation, and quasi-harmonic phonons in supercells (12-atom unit cell): 2.0 min on 4 vCPUs (AMD EPYC).", "Our DFT code, r²SCAN+rVV10 single point, 4 runs (12 atoms, 144 k-points): 38 to 40 s each on 4 vCPUs (Intel Xeon), summing to 2.6 min.", "Our DFT code, r²SCAN+rVV10 single point with band energies, 4 runs (12 atoms, 80 k-points, bands at 54 k-points): 17 to 39 s each on 16 vCPUs (Intel Xeon), summing to 1.7 min.", "Our DFT code, r²SCAN+rVV10 single point with band energies, 2 runs (12 atoms, 80 k-points, bands at 4 k-points): 13 to 16 s each on 4 vCPUs (Intel Xeon).", "The learned potential PET-MAD, relaxation, and quasi-harmonic phonons in supercells (12-atom unit cell): 2.7 min on 4 vCPUs (AMD EPYC)."]}}